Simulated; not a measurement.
{"film": "amorphous In–Zn oxide (In:Zn = 1:2)", "defect": "none", "method": "Plane-wave PAW DFT in VASP 6.6.1, with the potentials In_d, Ga_d_GW, Zn, O and H, at 450 eV, in a periodic amorphous cell of about 72 metal atoms, made self-consistent at the one k-point (¼, ¼, ¼). Each run begins with a rough one in PBEsol, which in a charged cell gives a BRMIX warning, as it starts from neutral atoms. Every run is a single point at a structure that r²SCAN relaxed in our DFT code, in a cell that a learned potential had quenched. The O K edge is the absorption of X-rays by one O's 1s electron, in the dipole approximation, as the mean of three polarisations. The cell is made self-consistent, without spin, with a whole 1s electron or half of one taken from that O and from the cell, in the meta-GGA r²SCAN or LAK. With that density held, the empty levels are found at four special k-points. A line's energy is its level, plus the cost in total energy of the whole hole in the same functional, plus one constant for each method, which puts crystalline ZnO's highest peak at 537.6 eV, the median of seven published spectra, which span 1.1 eV. Lines are Gaussians, 1 eV wide at half height, and there are no vibrations or excitations of a second electron. Everything is for 528 to 548 eV. The edge is where the cross-section first reaches 0.25 Mb, the mean energy is weighted by it, and a peak is a maximum that stands out by 3% of the highest. An initial-state shift is the depth of r²SCAN's 1s level with no hole, less the mean in the perfect cell. The O were drawn at random. In, Ga and Zn count as bonded to O within 2.65, 2.35 and 2.5 Å, and to H within 2.45, 2.2 and 2.25, and H to O within 1.3.", "film's_making": "The film is modelled by 7 cubic, periodic and stoichiometric cells of 156 atoms, with no surface and no hydrogen of their own. A learned potential cooled each from a melt, at 10 K/ps from 1,900 to 700 K, at no pressure. 1 more of this film's cells was dropped for beginning to crystallise. r²SCAN relaxed the cells to zero pressure, though a cube keeps a shear stress of about 1 GPa, and aged them: it put a vacancy (neutral, and +2) or a proton at each O, or a hydride beside each metal atom, relaxed, undid that and relaxed again, and kept any form that was over 0.04 eV lower with no O–O or metal–metal bond. A wider search can still find lower ones. A sputtered or ALD film isn't made so, and its structure may differ.", "known_errors": "At three sites in r²SCAN with a whole hole, a 3×3×3 mesh in place of the four k-points changed the cross-section by 1% on average, and moved the edge and peaks by at most 0.1 eV, though a faint peak can come or go. No larger cell was tried, and no second code has repeated a spectrum.", "lab_check": "Six measured peaks of crystalline β-Ga₂O₃, In₂O₃ and Mg(OH)₂ were compared with our nearest ones. On the scale that we had fixed beforehand, from the highest peaks of ZnO and MgO, r²SCAN's with a whole hole were 1.0 eV off on average, or 30% of the peaks' spacing, which misses our bar of 15%. That matched different peaks of MgO, so after seeing the spectra we set the scale here on ZnO alone. On it the miss is 0.5 eV (15%) with a whole hole in either functional, which is no fresh test. Half a hole does as well on the oxides, but gives no separate first peak in the hydroxide. The heights weren't checked, and we found no measured spectrum of a film like these or of a defect.", "series": "O K edges: perfect cells of amorphous In–Zn oxide (In:Zn = 1:2)", "cell": {"name": "cell 7", "atoms": "In24 Zn48 O84", "side_Å": 12.44, "film's_density_g/cm³": 6.17}, "atoms": [{"O": "atom 72", "neighbours_(and_how_many_O_each_metal_has)": "Zn at 1.98 Å (4 O), Zn at 2.04 Å (4 O), Zn at 2.06 Å (4 O), In at 2.17 Å (6 O)", "initial-state_shift_in_r²SCAN_eV": 0.16, "cross-section_in_Mb_at_every_0.5_eV_from_528_eV": {"r²SCAN, whole hole": "0.00 0.00 0.00 0.00 0.00 0.01 0.04 0.12 0.30 0.58 0.84 0.93 0.85 0.79 0.79 0.85 0.88 0.97 1.03 1.02 0.89 0.66 0.52 0.49 0.49 0.43 0.37 0.36 0.33 0.29 0.30 0.36 0.44 0.43 0.35 0.29 0.29 0.29 0.32 0.34 0.35"}, "peaks_in_eV_(and_Mb)": {"r²SCAN, whole hole": "533.4 (0.94), 537.2 (1.04), 544.2 (0.45)", "r²SCAN, half a hole": "537.5 (1.34), 543.9 (0.55)", "LAK, whole hole": "533.4 (0.91), 537.1 (1.01), 544.3 (0.43)"}, "edge_eV": {"r²SCAN, whole hole": 531.9, "r²SCAN, half a hole": 531.68, "LAK, whole hole": 531.83}, "mean_energy_eV": {"r²SCAN, whole hole": 538.28, "r²SCAN, half a hole": 538.5, "LAK, whole hole": 538.24}}, {"O": "atom 121", "neighbours_(and_how_many_O_each_metal_has)": "Zn at 2.00 Å (4 O), Zn at 2.05 Å (4 O), In at 2.20 Å (6 O), In at 2.22 Å (5 O)", "initial-state_shift_in_r²SCAN_eV": -0.2, "cross-section_in_Mb_at_every_0.5_eV_from_528_eV": {"r²SCAN, whole hole": "0.00 0.00 0.00 0.00 0.01 0.02 0.09 0.23 0.45 0.68 0.78 0.84 0.99 1.06 0.87 0.63 0.55 0.57 0.59 0.66 0.70 0.70 0.64 0.55 0.53 0.59 0.62 0.61 0.59 0.56 0.51 0.43 0.33 0.29 0.28 0.28 0.28 0.29 0.31 0.36 0.40"}, "peaks_in_eV_(and_Mb)": {"r²SCAN, whole hole": "534.4 (1.07), 538.2 (0.70), 541.1 (0.62)", "r²SCAN, half a hole": "534.3 (1.17), 538.3 (0.84), 542.2 (0.76)", "LAK, whole hole": "534.3 (1.07), 538.3 (0.68), 541.2 (0.59)"}, "edge_eV": {"r²SCAN, whole hole": 531.57, "r²SCAN, half a hole": 531.34, "LAK, whole hole": 531.52}, "mean_energy_eV": {"r²SCAN, whole hole": 538.43, "r²SCAN, half a hole": 538.61, "LAK, whole hole": 538.41}}, {"O": "atom 87", "neighbours_(and_how_many_O_each_metal_has)": "Zn at 1.98 Å (4 O), Zn at 2.00 Å (5 O), In at 2.21 Å (6 O), In at 2.36 Å (6 O)", "initial-state_shift_in_r²SCAN_eV": 0.03, "cross-section_in_Mb_at_every_0.5_eV_from_528_eV": {"r²SCAN, whole hole": "0.00 0.00 0.00 0.00 0.01 0.03 0.09 0.24 0.49 0.71 0.82 0.76 0.65 0.64 0.73 0.85 0.91 0.97 1.02 1.04 0.88 0.71 0.60 0.49 0.43 0.40 0.35 0.30 0.30 0.31 0.31 0.31 0.32 0.35 0.34 0.31 0.31 0.34 0.37 0.36 0.36"}, "peaks_in_eV_(and_Mb)": {"r²SCAN, whole hole": "533.0 (0.83), 537.3 (1.05), 544.7 (0.35)", "r²SCAN, half a hole": "533.1 (0.85), 537.2 (1.31), 544.2 (0.42)", "LAK, whole hole": "533.0 (0.80), 537.3 (1.00), 544.7 (0.34)"}, "edge_eV": {"r²SCAN, whole hole": 531.53, "r²SCAN, half a hole": 531.28, "LAK, whole hole": 531.49}, "mean_energy_eV": {"r²SCAN, whole hole": 538.21, "r²SCAN, half a hole": 538.34, "LAK, whole hole": 538.19}}, {"O": "atom 100", "neighbours_(and_how_many_O_each_metal_has)": "Zn at 1.99 Å (4 O), In at 2.09 Å (6 O), In at 2.11 Å (5 O), In at 2.43 Å (6 O)", "initial-state_shift_in_r²SCAN_eV": -0.23, "cross-section_in_Mb_at_every_0.5_eV_from_528_eV": {"r²SCAN, whole hole": "0.00 0.00 0.00 0.00 0.01 0.05 0.12 0.27 0.52 0.67 0.66 0.65 0.71 0.73 0.70 0.67 0.62 0.66 0.78 0.87 0.94 0.84 0.69 0.59 0.53 0.54 0.53 0.47 0.39 0.36 0.34 0.32 0.31 0.34 0.40 0.41 0.39 0.37 0.35 0.35 0.35"}, "peaks_in_eV_(and_Mb)": {"r²SCAN, whole hole": "532.6 (0.68), 534.4 (0.73), 538.0 (0.94), 545.3 (0.41)", "r²SCAN, half a hole": "534.5 (0.77), 537.9 (1.08), 545.2 (0.48)", "LAK, whole hole": "534.4 (0.74), 538.0 (0.91), 545.2 (0.40)"}, "edge_eV": {"r²SCAN, whole hole": 531.45, "r²SCAN, half a hole": 531.23, "LAK, whole hole": 531.42}, "mean_energy_eV": {"r²SCAN, whole hole": 538.55, "r²SCAN, half a hole": 538.68, "LAK, whole hole": 538.56}}, {"O": "atom 112", "neighbours_(and_how_many_O_each_metal_has)": "Zn at 1.90 Å (4 O), Zn at 1.98 Å (4 O), Zn at 2.22 Å (4 O), In at 2.32 Å (6 O)", "initial-state_shift_in_r²SCAN_eV": 0.42, "cross-section_in_Mb_at_every_0.5_eV_from_528_eV": {"r²SCAN, whole hole": "0.00 0.00 0.00 0.00 0.01 0.04 0.11 0.23 0.40 0.65 1.01 1.23 1.17 1.08 0.98 0.87 0.64 0.53 0.53 0.55 0.57 0.53 0.49 0.46 0.41 0.36 0.32 0.31 0.33 0.34 0.36 0.41 0.46 0.45 0.44 0.45 0.45 0.46 0.43 0.36 0.35"}, "peaks_in_eV_(and_Mb)": {"r²SCAN, whole hole": "533.5 (1.23), 537.9 (0.57), 546.4 (0.46)", "r²SCAN, half a hole": "534.1 (1.32), 537.8 (0.75), 546.1 (0.54)", "LAK, whole hole": "533.4 (1.21), 544.2 (0.45)"}, "edge_eV": {"r²SCAN, whole hole": 531.58, "r²SCAN, half a hole": 531.47, "LAK, whole hole": 531.51}, "mean_energy_eV": {"r²SCAN, whole hole": 538.28, "r²SCAN, half a hole": 538.34, "LAK, whole hole": 538.23}}, {"O": "atom 85", "neighbours_(and_how_many_O_each_metal_has)": "Zn at 2.01 Å (4 O), Zn at 2.01 Å (4 O), Zn at 2.04 Å (4 O), In at 2.21 Å (6 O)", "initial-state_shift_in_r²SCAN_eV": 0.26, "cross-section_in_Mb_at_every_0.5_eV_from_528_eV": {"r²SCAN, whole hole": "0.00 0.00 0.00 0.00 0.00 0.01 0.03 0.10 0.23 0.44 0.71 0.98 1.15 1.19 1.18 1.13 0.92 0.74 0.67 0.68 0.65 0.56 0.50 0.48 0.48 0.45 0.42 0.42 0.42 0.41 0.37 0.34 0.32 0.27 0.24 0.22 0.21 0.25 0.32 0.36 0.37"}, "peaks_in_eV_(and_Mb)": {"r²SCAN, whole hole": "534.4 (1.19)", "r²SCAN, half a hole": "535.3 (1.31)", "LAK, whole hole": "534.5 (1.21)"}, "edge_eV": {"r²SCAN, whole hole": 532.05, "r²SCAN, half a hole": 531.9, "LAK, whole hole": 532.02}, "mean_energy_eV": {"r²SCAN, whole hole": 538.05, "r²SCAN, half a hole": 538.25, "LAK, whole hole": 538.0}}, {"O": "atom 119", "neighbours_(and_how_many_O_each_metal_has)": "Zn at 1.90 Å (5 O), Zn at 1.99 Å (5 O), In at 2.12 Å (6 O), In at 2.27 Å (5 O)", "initial-state_shift_in_r²SCAN_eV": -0.09, "cross-section_in_Mb_at_every_0.5_eV_from_528_eV": {"r²SCAN, whole hole": "0.00 0.00 0.00 0.00 0.00 0.01 0.05 0.12 0.22 0.38 0.63 0.84 0.90 0.89 0.94 0.92 0.85 0.90 0.87 0.74 0.66 0.65 0.64 0.60 0.54 0.48 0.42 0.37 0.41 0.49 0.50 0.43 0.35 0.30 0.28 0.28 0.32 0.40 0.46 0.47 0.43"}, "peaks_in_eV_(and_Mb)": {"r²SCAN, whole hole": "535.2 (0.95), 536.6 (0.91), 542.7 (0.51), 547.2 (0.47)", "r²SCAN, half a hole": "535.0 (0.99), 536.5 (1.04), 542.6 (0.62), 547.0 (0.52)", "LAK, whole hole": "535.2 (0.91), 536.6 (0.88), 542.8 (0.49), 547.3 (0.46)"}, "edge_eV": {"r²SCAN, whole hole": 532.13, "r²SCAN, half a hole": 531.96, "LAK, whole hole": 532.13}, "mean_energy_eV": {"r²SCAN, whole hole": 538.69, "r²SCAN, half a hole": 538.86, "LAK, whole hole": 538.69}}, {"O": "atom 129", "neighbours_(and_how_many_O_each_metal_has)": "Zn at 1.95 Å (4 O), Zn at 1.96 Å (4 O), In at 2.09 Å (5 O), Zn at 2.14 Å (4 O)", "initial-state_shift_in_r²SCAN_eV": 0.19, "cross-section_in_Mb_at_every_0.5_eV_from_528_eV": {"r²SCAN, whole hole": "0.00 0.00 0.00 0.00 0.00 0.02 0.06 0.15 0.27 0.44 0.64 0.81 0.90 0.86 0.88 0.89 0.75 0.68 0.72 0.79 0.84 0.90 0.87 0.76 0.62 0.52 0.48 0.43 0.38 0.37 0.34 0.31 0.31 0.30 0.30 0.31 0.30 0.29 0.33 0.35 0.36"}, "peaks_in_eV_(and_Mb)": {"r²SCAN, whole hole": "534.0 (0.90), 535.3 (0.90), 538.6 (0.90)", "r²SCAN, half a hole": "535.2 (0.99), 538.7 (1.12)", "LAK, whole hole": "533.9 (0.90), 535.2 (0.86), 538.6 (0.86)"}, "edge_eV": {"r²SCAN, whole hole": 531.92, "r²SCAN, half a hole": 531.68, "LAK, whole hole": 531.83}, "mean_energy_eV": {"r²SCAN, whole hole": 538.46, "r²SCAN, half a hole": 538.69, "LAK, whole hole": 538.39}}], "mean_spectrum_of_those_atoms": {"cross-section_in_Mb_at_every_0.5_eV_from_528_eV": {"r²SCAN, whole hole": "0.00 0.00 0.00 0.00 0.00 0.02 0.07 0.18 0.36 0.57 0.76 0.88 0.91 0.90 0.88 0.85 0.77 0.75 0.78 0.79 0.77 0.69 0.62 0.55 0.50 0.47 0.44 0.41 0.40 0.39 0.38 0.36 0.35 0.34 0.33 0.32 0.32 0.34 0.36 0.37 0.37", "r²SCAN, half a hole": "0.00 0.00 0.00 0.01 0.02 0.06 0.13 0.25 0.40 0.57 0.72 0.85 0.92 0.95 0.98 0.93 0.88 0.90 0.94 0.99 0.96 0.89 0.80 0.72 0.67 0.61 0.55 0.52 0.50 0.49 0.47 0.45 0.43 0.40 0.38 0.37 0.38 0.40 0.41 0.41 0.41", "LAK, whole hole": "0.00 0.00 0.00 0.00 0.01 0.03 0.08 0.20 0.38 0.58 0.76 0.87 0.91 0.89 0.86 0.81 0.73 0.72 0.74 0.76 0.73 0.67 0.59 0.53 0.49 0.45 0.42 0.40 0.38 0.38 0.37 0.35 0.35 0.34 0.32 0.31 0.31 0.33 0.36 0.36 0.37"}, "peaks_in_eV_(and_Mb)": {"r²SCAN, whole hole": "534.1 (0.92), 537.5 (0.79)", "r²SCAN, half a hole": "535.0 (0.98), 537.6 (0.99)", "LAK, whole hole": "534.1 (0.91), 537.5 (0.76)"}, "edge_eV": {"r²SCAN, whole hole": 531.72, "r²SCAN, half a hole": 531.51, "LAK, whole hole": 531.67}, "mean_energy_eV": {"r²SCAN, whole hole": 538.37, "r²SCAN, half a hole": 538.53, "LAK, whole hole": 538.34}}, "run_times": ["r²SCAN ground state, with core levels and field gradients, in VASP (156 atoms): 590 s on 16 vCPUs (AMD EPYC).", "r²SCAN single point with a core hole, and its absorption at that density, in VASP, 8 runs (156 atoms): 901 to 2,093 s each on 16 vCPUs (AMD EPYC, Intel Xeon).", "r²SCAN single point with half a core hole, and its absorption at that density, in VASP, 8 runs (156 atoms): 969 to 1,841 s each on 16 vCPUs (AMD EPYC, Intel Xeon).", "LAK single point with a core hole, and its absorption at that density, in VASP, 8 runs (156 atoms): 1,155 to 2,736 s each on 16 vCPUs (AMD EPYC, Intel Xeon).", "LAK ground state, with core levels and field gradients, in VASP (156 atoms): 974 s on 16 vCPUs (AMD EPYC)."]}